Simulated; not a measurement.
{"formula": "Sc2TeSe2", "space_group": "Immm", "property": "point defect", "of": {"defect": "interstitial Te"}, "method": {"name": "r²SCAN+rVV10 supercell at one k-point, searched from several starting structures in PBEsol, corrected for its size, and set against HSE06's band edges", "program": "VASP 6.6.1, with our DFT code for the band edges and the permittivity, and pydefect 0.10.1 for the correction"}, "notes": ["Charges from +2 to −2 were calculated, in a supercell of 50 atoms whose images lie 11.4 Å apart. There, at one mean-value k-point, away from Γ, VASP relaxed 24 defect structures with PBEsol, and then, with r²SCAN+rVV10, the best at each charge that the defect held. A relaxation stops, often at its first step in the second functional, once it is predicted to gain under 4 meV more in the first or 8 meV in the second, and that gain is counted. One that runs out of steps may have up to 50 meV left. The size correction (after Kumagai and Oba) uses a static permittivity of 17 to 25 by axis.", "The remaining notes are on the crystal's structure and ground state.", "Without spin–orbit coupling, a narrow gap in r²SCAN+rVV10 of a compound of Sb, Te, Hg or Tl can be too wide as well as too narrow.", "With spin–orbit coupling a gap in r²SCAN+rVV10 is usually too narrow, so it needn't be nearer the real one than the gap without."], "caution": "Some of these results are doubtful; see the notes after them.", "structure": {"cell": {"a": 3.96, "b": 5.354, "c": 12.522}, "sites": [["Sc", "4i", 0, 0, 0.1687], ["Te", "2b", 0, 0.5, 0.5], ["Se", "4j", 0.5, 0, 0.3142]], "relaxed_in": "r²SCAN+rVV10", "starting_structure": "a calculated one, made by putting other elements into a structure from the Materials Project or the Crystallography Open Database and relaxing it with the learned potential PET-OMat"}, "values": {"host_band_gap_eV": 1.34, "stable_charges": [0, -1, -2], "transition_levels": [{"charges": "0/-1", "above_valence_band_eV": 1.17, "below_conduction_band_eV": 0.17}, {"charges": "-1/-2", "above_valence_band_eV": 1.32, "below_conduction_band_eV": 0.02}], "formation_energy_with_fermi_level_at_valence_band_top_eV": {"+2": 1.39, "+1": 1.08, "0": 0.95, "-1": 2.12, "-2": 3.44}, "formation_energy_with_fermi_level_in_mid_gap_eV": 0.95, "growth_for_these_energies": {"favours_the_defect": "most", "chemical_potentials_from_elements_at_0_K_eV": {"Te": 0.0}, "in_equilibrium_with": ["the phases into which the crystal would decompose, in its place", "elemental Te"]}, "opposite_growth": {"chemical_potentials_from_elements_at_0_K_eV": {"Te": -1.03}, "in_equilibrium_with": ["the phases into which the crystal would decompose, in its place", "solid Sc₂Se₃ from the Materials Project", "solid Sc₂Te₃ from the Materials Project", "solid Sc₃Se₄ (structure by analogy)"], "adds_to_formation_energy_eV": 1.03}, "unpaired_electrons": {"0": 0, "-1": 1, "-2": 0}, "capture_of_a_carrier": {"charge_before": -1, "captures": "hole", "zero_phonon_line_eV": 1.17, "relaxation_energy_eV": 0.44, "mean_phonon_energy_meV": 18, "huang_rhys_factor": 23.8, "classical_barrier_to_nonradiative_capture_eV": 0.31, "emission_peak_if_radiative_eV": 0.73, "emission_width_at_300_K_eV": 0.36}}, "ground_state": {"method": "r²SCAN+rVV10", "program": "our DFT code", "energy_above_hull_meV_per_atom": 33, "magnetic_order": "none"}, "notes_on_the_results": {"notes": ["Aligned by the mean electrostatic potential, HSE06's valence-band top lies 0.16 eV below r²SCAN+rVV10's, and its conduction-band bottom 0.26 eV above r²SCAN+rVV10's, whose gap is 0.91 eV with the supercell's settings. These values leave out spin–orbit coupling, which narrows the ground state's gap by 0.15 eV. Unless it is said below, a deep level stays put while those edges move, so its depth changes by that edge's shift.", "No positive state was found to be stable in the gap (though the crossing (+1/0) lies only 0.13 eV inside the valence band).", "At a charge of −2, it has 4 Sc at 2.99 to 3.03 Å, 1 Te at 3.22 Å and 4 Se at 3.33 Å, and one Te atom has moved 1.6 Å away from it. At a charge of −1, with one unpaired electron and 53% of the atoms' spin on two Te, it has 1 Te at 2.97 Å, 4 Sc at 3.01 to 3.05 Å and 4 Se at 3.39 Å, and one Te atom has moved 1.5 Å away from it. At a charge of 0, it has 1 Te at 2.78 Å and 4 Sc at 3.06 to 3.09 Å, and one Te atom has moved 1.4 Å away from it.", "At a charge of +2 it or the atoms near it can rearrange, but the best such structure that was found misses being stable by 0.43 eV where it comes nearest: it has 1 Te at 2.76 Å, 4 Sc at 3.06 to 3.36 Å and 2 Se at 3.32 Å, and one Te atom has moved 1.4 Å away from it.", "These energies put the crystal 33 meV per atom above its competing phases of other formulas, so it is taken as level with them, which narrows the chemical potentials' range or fixes them.", "At a charge of −1 the defect can capture a hole from the valence-band top, which frees 1.17 eV. The atoms then move, by 6.3 amu^½ Å in mass-weighted distance, and give 0.44 eV to phonons, so the emission peaks at 0.73 eV. Of that relaxation, 0.10 eV is the correction for the cell's size, mostly for the ions' polarisation beyond it. The motion and its forces are only those within the cell. By the forces that set off that motion, the phonons' mean energy is 18 meV, and so the Huang–Rhys factor is 24. That makes the band 0.21 eV wide at half its height in the cold, and 0.36 eV at 300 K. The two states' parabolas cross 0.31 eV up, which is the classical barrier to capture without light. Any error in HSE06's gap passes into these energies. Stiff modes rule the phonons' mean energy, so the Huang–Rhys factor is a lower bound. In our tests in GaN, this method's emission peaks were 0.15 to 0.9 eV too low.", "That near the conduction-band bottom, and at so high a charge, (−1/−2) may not lie in the gap at all, given the error of the correction for the cell's size. Not every starting structure settled in the search for a distortion that traps a hole at a charge of −2, so a lower state at a charge of −1 may have been missed.", "These further numbers aren't settled. At a charge of −1 the search for a trapped hole found one that is bound by 1.26 eV, but its level reached the gap's other edge, where this method can't follow it.", "The level (0/−1) lies inside r²SCAN's own conduction band, and would leave the gap if it moved with that edge to HSE06's. The level (−1/−2) lies inside r²SCAN's own conduction band, and would leave the gap if it moved with that edge to HSE06's. The charge −1 is stable by only 0.08 eV, which is within this method's error, so it may not be stable at all. Each charge's spin was chosen at a k-point that splits degenerate levels, and in PBEsol unless another came close there, so a higher one may be the true one. Only its likeliest places were calculated, so a lower one may have been missed. Only the nearest neighbours are listed, so longer bonds may be left out."], "on_the_method": {"known_error": "This sort of defect wasn't checked systematically, but donors' levels deeper than 0.1 eV were 0.4 eV from measured ones on average, and anion vacancies' 0.6 eV; formation energies were 0.5 eV off for Schottky and Frenkel pairs, nearly all in halides, and a like calculation of neutral oxygen vacancies was 0.8 eV off."}}, "run_times": {"this_property": ["Our DFT code, r²SCAN single point, 2 runs (5 atoms): 7 s (72 k-points) and 12 s (320 k-points) on 4 vCPUs (AMD EPYC).", "Our DFT code, r²SCAN single point with band energies, 2 runs (5 atoms, 72 k-points): 8 s (bands at 28 k-points) and 10 s (bands at 78 k-points) on 4 vCPUs (AMD EPYC).", "Our DFT code, HSE06 single point with band energies (5 atoms, 135 k-points, bands at 6 k-points): 76 s on 16 vCPUs (AMD EPYC).", "Our DFT code, r²SCAN single point with band energies (5 atoms, 144 k-points, bands at 4 k-points): 7 s on 4 vCPUs (AMD EPYC).", "Our DFT code, r²SCAN DFPT Γ-point phonons, permittivity and Born charges with their ground state (5 atoms, 135 k-points, further k-points of its own for the field's response): 27 s on 16 vCPUs (AMD EPYC).", "pydefect, finite-size charge corrections, 31 runs: 2 to 4 s each on 4 vCPUs, summing to 89 s.", "Its runs, timed or not, include those on the perfect crystal, and any on an element, but not those behind its hull of competing phases."]}}